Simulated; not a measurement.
{"formula": "LaCu2In2", "space_group": "C2/m", "property": "Bader charges", "method": {"name": "r²SCAN, with Bader's analysis of the density", "program": "our DFT code", "known_error": "In our tests on over 100 crystals, our DFT code's and VASP's mean charges of an element differed by 0.01 e in the median, and by about 0.3 e at most, in perchlorates, where our DFT code's match a calculation with all the electrons."}, "notes": ["A Bader charge is not an oxidation state: in a salt it's usually smaller, and in an alloy it also counts how the atoms share the space.", "Our own script averages the atoms' charges, and gives any maximum of the density on a bond between two like atoms of a non-metal or metalloid to those atoms.", "Electrons between the atoms, as in an electride, count as an atom's unless the density has a maximum there."], "values": {"mean_charges_e": {"La": 1.48, "Cu": -0.56, "In": -0.18}, "mean_basin_volumes_Å3": {"La": 24.0, "Cu": 17.0, "In": 25.1}}, "structure": {"cell": {"a": 10.572, "b": 4.297, "c": 4.971, "beta": 106.6}, "sites": [["La", "2a", 0, 0, 0], ["Cu", "4i", 0.2661, 0, 0.8736], ["In", "4i", 0.3519, 0, 0.4285]], "relaxed_in": "r²SCAN", "starting_structure": "a calculated one from the Alexandria database"}, "ground_state": {"method": "r²SCAN", "program": "our DFT code", "energy_above_hull_meV_per_atom": 25, "magnetic_order": "none"}, "run_times": {"this_property": ["Our DFT code, r²SCAN single point with Bader charges (5 atoms, 864 k-points): 33 s on 4 vCPUs (AMD EPYC)."]}}